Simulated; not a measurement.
{"formula": "Co3Ni4Rh", "space_group": "C2/m", "property": "magnetic ground state among collinear orders", "method": {"name": "r²SCAN", "program": "dft", "known_error": "On metals of V to Ni other than oxides and halides in our tests, it told rightly whether a magnet has a net moment or is an antiferromagnet in 82 of 96, made strong magnets' net moments 14% too large on average, and gave moments to 13 of 22 that have no magnetic order. Its competing phases and elements may have used any of our builds. Put on one zero, their energies agreed within 0.13 meV per atom in nine of ten, but about one magnetic run in fifty ended in another state."}, "notes": ["The moments are spins alone, and a site's is that within a sphere whose radius is about 0.4 of its atom's shortest bond.", "A label such as Co1 counts that element's sites, in the structure's order.", "Moments that are too large can reverse the polarisation's sign, as they do in iron.", "r²SCAN puts the magnetic metals Cr, Fe and Co too low in energy beside many of their compounds, so one that has been made can seem unstable, most of all where that element is among its competing phases.", "In our tests r²SCAN made most magnetic metals' net moments too large, a few by over half. A weak moment can be several times too large, and even a large one may not be real."], "caution": "Some of these results are doubtful; see the notes after them.", "structure": {"cell": {"a": 16.921, "b": 2.519, "c": 4.313, "beta": 104.48}, "sites": [["Co", "2a", 0, 0, 0], ["Co", "4i", 0.2501, 0, 0.2492], ["Ni", "4i", 0.1285, 0, 0.4631], ["Ni", "4i", 0.3729, 0, 0.0324], ["Rh", "2d", 0, 0.5, 0.5]], "relaxed_in": "r²SCAN", "starting_structure": "a calculated one from the Alexandria database"}, "values": {"magnetic_order": "ferromagnetic", "kind_of_order_is_decided_in_this_method": true, "net_moment_μB_per_formula_unit": 9.47, "magnetisation_T": 1.24, "site_moments_μB": {"Co1": 2.02, "Co2": 2.02, "Ni1": 0.82, "Ni2": 0.85, "Rh": 0.78}, "spin_polarisation_at_fermi_level_percent": -69, "list_of_orders": [{"order": "parallel spins", "energy_meV_per_magnetic_atom": 0}, {"order": "spins opposed in none of the Co2–Ni1 pairs at 2.46 Å, none of the Co2–Ni2 pairs at 2.48 Å and all of the Co1–Ni2 pairs at 2.53 Å (0.1 μB on Rh)", "energy_meV_per_magnetic_atom": 76}, {"order": "spins opposed in half of the Co2–Ni1 pairs at 2.46 Å, half of the Co2–Ni2 pairs at 2.48 Å and none of the Co1–Ni2 pairs at 2.53 Å", "energy_meV_per_magnetic_atom": 117}]}, "ground_state": {"method": "r²SCAN", "program": "dft", "energy_above_hull_meV_per_atom": 52}, "notes_on_the_results": {"notes": ["By their coarse meshes of k-points, the list's energies can be several meV off.", "The polarisation is averaged over about 0.1 eV, and is negative since it favours the minority spin.", "This is the lowest state found from 42 collinear starts. The list's distances and energies, per Co or Ni atom, are from rougher runs with fewer k-points, on the structure relaxed from parallel spins. With the two compared states relaxed and with the full k-points, the best other state lies 71 meV per Co or Ni atom higher. The list leaves out further states, from +132 up.", "The ground state leaves out spin–orbit coupling, which is strong on Rh, and can change or remove the moments, and with them the order and any gap."]}}